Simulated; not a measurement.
{"formula": "USnSe3", "space_group": "P2_1/m", "property": "magnetic ground state among collinear orders", "method": {"name": "r²SCAN+rVV10", "program": "dft", "known_error": "On compounds of Ce, Yb and the actinides in our tests, it told rightly whether a magnet has a net moment or is an antiferromagnet in 29 of 41, and gave moments to 30 of 43 that have no magnetic order. Its competing phases and elements may have used any of our builds. Put on one zero, their energies agreed within 0.13 meV per atom in nine of ten, but about one magnetic run in fifty ended in another state."}, "notes": ["The moments are spins alone, and a site's is that within a sphere whose radius is about 0.4 of its atom's shortest bond.", "A label such as Se1 counts that element's sites, in the structure's order.", "A partly filled 5f shell has several states in r²SCAN, and a calculation can end in one that is up to 0.1 eV per atom above the lowest, with another gap and another ranking of the magnetic orders.", "The moments on uranium are the spins alone, without the orbital moment, which opposes the spin and is usually as large or larger. The real moments on uranium, and their order, may be quite different, or they may vanish.", "r²SCAN puts the filled 5f levels of uranium too high and the empty ones too low, so the real gap may be much wider than r²SCAN's."], "caution": "Some of these results are doubtful; see the notes after them.", "structure": {"cell": {"a": 8.231, "b": 4.002, "c": 8.8, "beta": 112.54}, "sites": [["U", "2e", 0.023, 0.25, 0.2386], ["Sn", "2e", 0.5727, 0.25, 0.3037], ["Se", "2e", 0.1535, 0.25, 0.61], ["Se", "2e", 0.1784, 0.25, 0.9894], ["Se", "2e", 0.6912, 0.25, 0.6427]], "relaxed_in": "r²SCAN+rVV10", "starting_structure": "a calculated one from the Alexandria database"}, "values": {"magnetic_order": "ferromagnetic", "kind_of_order_is_decided_in_this_method": false, "net_moment_μB_per_formula_unit": 2.0, "magnetisation_T": 0.17, "site_moments_μB": {"U": 2.0, "Se1": -0.05, "Se2": -0.09, "Se3": -0.05}, "list_of_orders": null}, "ground_state": {"method": "r²SCAN+rVV10", "program": "dft", "energy_above_hull_meV_per_atom": 38}, "notes_on_the_results": {"notes": ["The magnetic order is undecided, since the states that were compared may fill their orbitals differently. The values are for the one that ends lowest.", "This is the lowest state found from ten collinear starts. With the two compared states relaxed and with the full k-points, the best other state lies 1.3 meV per U higher.", "The rougher runs and the final ones disagree by far more than their k-points explain, so they probably reached different fillings of the orbitals. So the differences from parallel spins in rougher runs aren't couplings of the spins, and the order is in doubt.", "Two rougher runs on one structure, from the same starting spins, ended 21 meV per atom apart, probably in different states of the electrons, so the differences between the crystal's magnetic orders are in doubt.", "Its bands and formation energy have no values with spin–orbit coupling, since the further runs for that didn't find the crystal's gap again, even without the coupling.", "The sizes of their spin moments in μB with the coupling, and in brackets without it, are: U 1.87 (2.00), net 1.90 (2.01) per formula unit."]}}